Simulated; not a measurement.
{"formula": "Al2W3O12", "space_group": "Pbcn", "property": "the electronic and static permittivities, Born charges and optical vibrations at Γ", "method": {"name": "the dielectric response, starting from the crystal as relaxed in PBE+D3", "program": "our DFT code", "run_in": "PBE+D3", "as_run": ["Our DFT code calculated the response to a field and the vibrations at Γ by perturbation theory in PBE+D3, for the relaxed crystal."], "by_quantity": ["birefringence: PBE+D3, of the electrons alone, at long wavelengths; in size", "refractive index: PBE+D3, of the electrons alone, at long wavelengths"], "in_general": "Perturbation theory gives the electronic permittivity and, except in most magnets, the Born charges. Where it can't take the ground state's functional, another stands in. Harmonic vibrations give the ions' part. Against measurements, r²SCAN's electronic permittivity was typically 5% off (HSE06's 2%), at worst 31% high or 66% low, and the top frequency 3%. Across 120 crystals, r²SCAN's static permittivity was typically 4% off below 20, and 21% above. Our DFT code gives the electrons' response and force constants. A repeat uses VASP. Our own scripts take slopes where runs give only forces or Berry phases, impose symmetry and sum rules, find the modes, and apply Gonze and Lee's formulas."}, "notes": ["Our DFT code calculated the response to a field and the vibrations at Γ by perturbation theory in PBE+D3, for the relaxed crystal."], "caution": "Some of these results are doubtful; see the notes after them.", "values": {"electronic_permittivity": 2.98, "static_permittivity": 6.1, "refractive_index": 1.727, "birefringence": 0.021, "lowest_optical_vibration_at_Γ_in_cm⁻¹": 16, "highest_vibration_at_Γ_without_the_longitudinal_shift_in_cm⁻¹": 1030, "highest_vibration_at_Γ_with_the_longitudinal_shift_in_cm⁻¹": 1032}, "structure": {"cell": {"a": 12.638, "b": 9.116, "c": 9.196}, "sites": [["Al", "8d", 0.1201, 0.2503, 0.0352], ["W", "4c", 0, 0.5243, 0.25], ["W", "8d", 0.1449, 0.1021, 0.3802], ["O", "8d", 0.0202, 0.18, 0.4255], ["O", "8d", 0.064, 0.3649, 0.8824], ["O", "8d", 0.0969, 0.4102, 0.1659], ["O", "8d", 0.1403, 0.0915, 0.9062], ["O", "8d", 0.1719, 0.1363, 0.1927], ["O", "8d", 0.2436, 0.1813, 0.4937]], "relaxed_in": "PBE+D3", "starting_structure": "a calculated one from the Materials Project"}, "notes_on_the_results": {"notes": ["Electronic permittivity ε∞, with the ions held: 2.94 along a, 3.01 along b and 2.99 along c, with a mean of 2.98. Well below the gap and above the vibrations, the mean gives a refractive index of 1.727, and the birefringence is 0.021.", "Born charges in e, as means over directions, with their range over an element's sites: Al +4.30, W +3.54 to +3.64, O −1.73 to −1.55.", "Static permittivity, with the ions free and the cell held: 5.86 along a, 6.26 along b and 6.22 along c, with a mean of 6.11. Of the 3.13 that the ions add to the mean, 0.45 comes from the vibration at 420 cm⁻¹ (kinetic energy 68% Al and 29% O), 0.40 from that at 422 cm⁻¹ (67% Al and 29% O) and 0.28 from that at 416 cm⁻¹ (64% Al and 31% O). The lowest vibration that adds 0.1 or more is at 339 cm⁻¹ (89% O and 10% Al), and adds 0.16. The polar vibrations' mean frequency, weighted by what each adds and taken over inverse squares, is 378 cm⁻¹. That leaves out those under 121 cm⁻¹, which together add only 0.10.", "Optical vibrations at Γ, without the longitudinal shift, run from 16 to 1030 cm⁻¹, and number 201. The lowest one's kinetic energy is 86% O and 14% W, and the highest one's 100% O. With the field that a long polar wave brings, the highest frequency in any direction is 1032 cm⁻¹, and that vibration's kinetic energy is 95% O.", "The lowest frequency is too near zero to tell whether the crystal would distort, since for such a vibration a real one under 20 cm⁻¹ can't be told from an imaginary one."], "on_the_method": {"caveats": ["The lowest frequency is too near zero to tell whether the crystal would distort, since for such a vibration a real one under 20 cm⁻¹ can't be told from an imaginary one.", "D3's coefficients change steeply with this crystal's size, which may have given it a false cell, energy, modulus or magnetic order."]}}, "run_times": {"this_calculation": ["Our DFT code, PBE+D3 DFPT Γ-point phonons, permittivity and Born charges with their ground state (68 atoms, 8 k-points): 48 min on 16 vCPUs (Intel Xeon)."]}}